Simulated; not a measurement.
{"formula": "RbBrCl", "space_group": "I4/mmm", "property": "spin–orbit splittings at the band edges", "method": {"name": "r²SCAN with spin–orbit coupling", "program": "dft", "known_error": "In our tests on 11 semiconductors with no atom heavier than tellurium, r²SCAN's split-off energies were typically 5% under the measured ones (in Carrier and Wei, arXiv:cond-mat/0403409), while its gaps are usually too narrow, and its spin splittings have had only one test against measurement (Sakano et al., arXiv:1205.3005)."}, "notes": ["The bands, and so the gap, were made self-consistent with spin–orbit coupling, with no atom moved.", "The crystal has an inversion, which with time reversal keeps every level twofold, so no band's spins are split.", "Coordinates of k are in the reciprocal axes of the conventional cell.", "The remaining notes are on the crystal's structure and ground state.", "The gap of a halide in r²SCAN+rVV10 is typically 25 to 35% too narrow, by our tests."], "structure": {"cell": {"a": 4.467, "c": 21.244}, "sites": [["Rb", "4e", 0, 0, 0.1557], ["Br", "4e", 0, 0, 0.4426], ["Cl", "4e", 0, 0, 0.3097]], "relaxed_in": "r²SCAN+rVV10", "starting_structure": "a calculated one, made by putting other elements into a structure from the Materials Project or the Crystallography Open Database and relaxing it with the learned potential PET-OMat"}, "values": {"r²SCAN_gap_without_the_coupling_eV": 2.67, "r²SCAN_gap_with_the_coupling_eV": 2.56, "valence_top_at": "zone-boundary point k = (0, 0, 1)", "conduction_bottom_at": "zone-boundary point k = (0, 0, 1)", "valence_spin_splitting_meV": 0, "valence_spin_splitting_coefficient_α_eV_Å": 0, "conduction_spin_splitting_meV": 0, "conduction_spin_splitting_coefficient_α_eV_Å": 0}, "ground_state": {"method": "r²SCAN+rVV10", "program": "dft", "energy_above_hull_meV_per_atom": 21, "magnetic_order": "none"}, "notes_on_the_results": {"notes": ["Without the coupling, neither edge is a threefold level that lies clear of the other bands, so no split-off energy is given."]}, "run_times": {"this_property": ["r²SCAN single point, 2 runs (6 atoms): 3 s (75 k-points) and 6 s (243 k-points) on 4 vCPUs (AMD EPYC).", "r²SCAN single point with band energies, 2 runs (6 atoms, 75 k-points): 5 s (bands at 11 k-points) and 6 s (bands at 50 k-points) on 4 vCPUs (AMD EPYC).", "r²SCAN+SOC single point with band energies (6 atoms, 75 k-points, with a search for the band edges over many further k-points): 4 s on 16 vCPUs (AMD EPYC).", "Together these used 2.4 vCPU-minutes."]}}